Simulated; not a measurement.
{"formula": "Cs2NaLaCl6", "space_group": "Fm-3m", "property": "Seebeck coefficient against doping and temperature", "of": {"carriers": "holes"}, "method": {"name": "Boltzmann equation at a constant relaxation time, on r²SCAN's bands with spin–orbit coupling and without rVV10", "program": "The DFT code and BoltzTraP2 26.3.1", "known_error": "In our only tests with gaps over 1 eV in r²SCAN, on three oxides and TiCoSb, whose gaps reach 2.2 eV, it fell short of all 14 measured coefficients, typically by a third."}, "notes": ["BoltzTraP2 interpolated the bands from 37 k-points that symmetry leaves distinct, and misses further points near the edges by about 1 meV.", "Each mass is that of one parabolic band with as many holes and the same conductivity or Seebeck coefficient.", "While one sign of carrier conducts, the coefficient depends on how the relaxation time changes with energy, and not on its length. The second set of values has scattering in proportion to the density of states, which in doped crystals missed measurements by more, nearly always falling short, and sometimes had the wrong sign.", "Doping only moves the Fermi level in the static crystal's bands, which is crude at 10²¹ per cm³. Phonon drag and polarons are left out, and whether the crystal can be so doped or so heated isn't calculated.", "The remaining notes are on the crystal's structure and ground state.", "The gap of a halide in r²SCAN+rVV10 is typically 25 to 35% too narrow, by our tests."], "caution": "Some of these results are doubtful; see the notes after them.", "values": {"net_doping_per_cm3": [1e+18, 1e+19, 1e+20, 1e+21], "seebeck_coefficient_microvolt_per_K": {"300 K": [752, 554, 357, 164], "600 K": [805, 607, 408, 209], "900 K": [834, 636, 437, 238]}, "seebeck_coefficient_with_scattering_by_density_of_states_microvolt_per_K": {"300 K": [704, 506, 314, 148], "600 K": [782, 584, 386, 189], "900 K": [811, 612, 414, 214]}, "conductivity_over_relaxation_time_1e18_per_ohm_m_s": {"300 K": [0.01, 0.1, 1.0, 10], "600 K": [0.009, 0.09, 0.9, 8.7], "900 K": [0.0074, 0.074, 0.74, 7.1]}, "fermi_level_below_the_valence_band_top_eV": {"300 K": [-0.16, -0.1, -0.04, 0.04], "600 K": [-0.37, -0.25, -0.13, 0.0], "900 K": [-0.6, -0.43, -0.25, -0.06]}, "conductivity_mass_in_electron_masses": {"300 K": [2.8, 2.8, 2.8, 2.8], "600 K": [3.1, 3.1, 3.1, 3.2], "900 K": [3.8, 3.8, 3.8, 4.0]}, "seebeck_mass_in_electron_masses": {"300 K": [7.4, 7.4, 7.4, 7.0], "600 K": [5.6, 5.6, 5.6, 5.2], "900 K": [4.7, 4.7, 4.6, 4.4]}, "highest_power_factor_over_relaxation_time_1e10_W_per_m_K2_s": {"300 K": 27, "600 K": 38, "900 K": 40}, "doping_at_that_power_factor_per_cm3": {"300 K": 1e+21, "600 K": 1e+21, "900 K": 1e+21}, "seebeck_coefficient_at_that_power_factor_microvolt_per_K": {"300 K": 164, "600 K": 209, "900 K": 238}, "gap_of_these_bands_eV": 5.31}, "structure": {"cell": {"a": 10.897}, "sites": [["Cs", "8c", 0.25, 0.25, 0.25], ["Na", "4a", 0, 0, 0], ["La", "4b", 0.5, 0.5, 0.5], ["Cl", "24e", 0.2471, 0, 0]], "relaxed_in": "r²SCAN+rVV10", "starting_structure": "a calculated one from the Materials Project"}, "ground_state": {"method": "r²SCAN+rVV10", "program": "dft", "energy_above_hull_meV_per_atom": 17, "magnetic_order": "none"}, "notes_on_the_results": {"notes": ["The bands have a gap of 5.31 eV, against a gap of 5.39 eV without spin–orbit coupling. r²SCAN puts empty f bands too low and filled ones too high, so these results would be unreliable if the narrow f bands of La lay near a band edge, which this calculation doesn't tell.", "Within 0.3 eV of their top, the valence bands have maxima at Γ (one valley, shared by 2 bands), at Γ (one valley, 0.06 eV lower) and at Γ (one valley, shared by 2 bands, 0.20 eV lower).", "The highest power factor is sought among the dopings of 10¹⁷ to 10²¹ per cm³ that give the coefficient the carriers' own sign, and leave the Fermi level within 0.5 eV of the gap. At 300, 600 and 900 K it is still rising at one of those limits."]}, "run_times": {"this_property": ["r²SCAN single point, 2 runs (10 atoms): 5 s (3×3×3 k-mesh) and 7 s (5×5×5 k-mesh) on 4 vCPUs (AMD EPYC).", "r²SCAN single point with band energies, 2 runs (10 atoms, 3×3×3 k-mesh): 7 s (bands at 2 k-points) and 10 s (bands at 20 k-points) on 4 vCPUs (AMD EPYC).", "r²SCAN+SOC single point with band energies, 2 runs (10 atoms, 3×3×3 k-mesh): 7 s (bands at 10 k-points) and 14 s (bands at 55 k-points) on 16 vCPUs (AMD EPYC).", "BoltzTraP2, band interpolation and Boltzmann transport (10 atoms, 24 bands, 37 irreducible k-points): 5 s on 4 vCPUs (Intel Xeon).", "BoltzTraP2, band interpolation and search for valleys (10 atoms, 24 bands, 37 irreducible k-points): 2 s on 4 vCPUs (Intel Xeon).", "Together these used 8.0 vCPU-minutes."]}}